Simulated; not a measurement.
{"formula": "Hg3SnSe2F6", "space_group": "P-3m1", "property": "relaxed structure and formation energy", "method": {"name": "r²SCAN+rVV10", "program": "dft", "known_error": "On layered crystals in our tests, it missed measured formation enthalpies by 0.08 eV per atom and volumes by 1.9% on average; but in 131 F-rich crystals, r²SCAN+rVV10, mostly without a U, made every volume smaller than the measured one, by 6% on average. Its competing phases and elements may have used any of our builds. Put on one zero, their energies agreed within 0.13 meV per atom in nine of ten, but about one magnetic run in fifty ended in another state."}, "notes": ["The values with spin–orbit coupling rest on a further run, with no atom moved. All the others leave it out.", "The hull is built from a list of measured and predicted phases of these elements, in the same method. Most of those were relaxed by a learned potential and then loosely by DFT, which in a few left the potential's cell as it was.", "The gap of a halide in r²SCAN+rVV10 is typically 25 to 35% too narrow, by our tests."], "values": {"formation_energy_eV_per_atom": -1.69, "energy_above_hull_meV_per_atom": 61, "cohesive_energy_eV_per_atom": 3.06, "band_gap_eV": 2.83, "gap_is_direct": false, "least_direct_gap_eV": 3.19, "density_g_per_cm3": 6.95, "volume_Å3_per_atom": 19.77, "magnetic_order": "none", "formation_energy_with_spin_orbit_eV_per_atom": -1.686, "band_gap_with_spin_orbit_eV": 2.86, "least_direct_gap_with_spin_orbit_eV": 3.22, "dimensions_of_bonding": 2, "is_polar": false, "nearest_neighbours_Å": {"Sn–F": 1.97, "Hg–Se": 2.49}, "neighbours": {"Hg": "2 Se at 2.49 Å (180° apart)", "Sn": "6 F at 1.97 Å [SnF₆ octahedron]", "Se": "3 Hg at 2.49 Å", "F": "1 Sn at 1.97 Å"}, "shortest_distances_of_other_pairs_Å": {"Hg–Hg": 3.87}, "lowest_mixture_of_other_formulas": [{"formula": "Hg2SnF6", "space_group": "P-1", "share_of_atoms": 0.75, "formation_energy_eV_per_atom": -2.155, "structure_is_by_analogy": true}, {"formula": "HgSe", "space_group": "P3_221", "share_of_atoms": 0.167, "formation_energy_eV_per_atom": -0.254, "structure_is_from": "the Materials Project"}, {"formula": "Se", "share_of_atoms": 0.083}], "energy_above_that_mixture_meV_per_atom": -32}, "structure": {"cell": {"a": 7.742, "c": 4.57}, "sites": [["Hg", "3e", 0.5, 0, 0], ["Sn", "1b", 0, 0, 0.5], ["Se", "2d", "1/3", "2/3", 0.2383], ["F", "6i", 0.1224, 0.8776, 0.261]], "relaxed_in": "r²SCAN+rVV10", "before_relaxation": {"source": "a calculated one, made by putting other elements into a structure from the Materials Project or the Crystallography Open Database and relaxing it with the learned potential PET-OMat", "space_group": "P-3m1", "cell": {"a": 7.795, "c": 5.438}, "sites": [["Hg", "3e", 0.5, 0, 0], ["Sn", "1b", 0, 0, 0.5], ["Se", "2d", "1/3", "2/3", 0.2045], ["F", "6i", 0.1222, 0.8778, 0.2883]]}}, "notes_on_the_results": {"notes": ["DFT reaches this structure both by itself and after a learned potential has taken the relaxation's first steps. No distortion of lower symmetry was looked for, except any that an order of spins or orbitals brings, so the crystal may be unstable against one.", "The strongest bonds, judged by their lengths, form layers and separate SnF₆ groups, and the shortest contact between those is Se–F at 2.83 Å.", "The formation energy is relative to solid Hg, grey Sn, trigonal Se and F₂ molecules.", "The crystal lies 61 meV per atom above another structure of this formula, one from Alexandria in space group C2/m. That structure has a formation energy of −1.751 eV per atom and 18.3 Å³ per atom, and is listed with 12 atoms in its primitive cell. On its own mesh of k-points, that structure's gap is 2.7 eV in r²SCAN+rVV10.", "The HgSe in the mixture lies 24 meV per atom below its usual form, which is in space group F-43m (COD 9000047).", "No moments survive from a start with parallel spins.", "The band gap is indirect, from a point near k = (0.41, 0.19, 0) to Γ. The least direct gap lies at Γ. Here k is in the reciprocal axes of the conventional cell."]}, "run_times": {"relaxation_and_ground_state": ["r²SCAN+rVV10 single point, 3 runs (12 atoms, 36 k-points): from 11 s to 22 s (spin-polarised) on 4 vCPUs (Intel Xeon), summing to 45 s.", "r²SCAN+rVV10 relaxation, 3 runs (12 atoms, 36 k-points): from 14 s (7 steps) to 17 s (6 steps) on 4 vCPUs, summing to 46 s.", "r²SCAN+rVV10 relaxation (12 atoms, 200 k-points, 2 steps): 7 s on 16 vCPUs (AMD EPYC).", "r²SCAN+rVV10 single point with band energies (12 atoms, 36 k-points, bands at 55 k-points): 10 s on 16 vCPUs (AMD EPYC).", "r²SCAN+rVV10 single point with band energies (12 atoms, 36 k-points, bands at 14 k-points): 10 s on 4 vCPUs (AMD EPYC).", "r²SCAN+rVV10+SOC single point with band energies (12 atoms, 36 k-points, bands at 11 k-points): 8 s on 16 vCPUs (Intel Xeon).", "Together these used 13 vCPU-minutes."]}}